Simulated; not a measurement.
{"formula": "AlNb3(PO4)6", "space_group": "R3", "property": "band gap under pressure", "method": {"name": "r²SCAN, from cells of slightly less and more volume with the shape and atoms relaxed, at 0 K", "program": "dft", "known_error": "In our tests of r²SCAN on nine mostly stiff crystals without moments, the gap's dE/d ln V was on average 1.0 eV from the measured one and its dE/dP 7 meV per GPa, though a soft crystal's error per GPa can be many times that."}, "notes": ["The remaining notes are on the crystal's structure and ground state.", "In a wide-gap oxide of Ti, V, Nb, Ta, Mo or W, the gap in r²SCAN is typically 0 to 15% below the measured edge of absorption, by our tests."], "caution": "Some of these results are doubtful; see the notes after them.", "structure": {"cell": {"a": 8.595, "c": 22.054}, "sites": [["Al", "3a", 0, 0, 0.0007], ["Nb", "3a", 0, 0, 0.2183], ["Nb", "3a", 0, 0, 0.4995], ["Nb", "3a", 0, 0, 0.7163], ["P", "9b", 0.0046, 0.728, 0.1048], ["P", "9b", 0.015, 0.2958, 0.6089], ["O", "9b", 0.0182, 0.1979, 0.2658], ["O", "9b", 0.0413, 0.8443, 0.0506], ["O", "9b", 0.0322, 0.2003, 0.5522], ["O", "9b", 0.036, 0.8299, 0.764], ["O", "9b", 0.1645, 0.697, 0.116], ["O", "9b", 0.1664, 0.4679, 0.3297], ["O", "9b", 0.164, 0.6919, 0.8302], ["O", "9b", 0.1802, 0.4722, 0.6181]], "relaxed_in": "r²SCAN", "starting_structure": "a calculated one from the Materials Project"}, "values": {"gap_slope_with_pressure_meV_per_GPa": null, "gap_slope_with_log_volume_eV": null, "least_direct_gap_slope_with_log_volume_eV": null, "hydrostatic_bulk_modulus_GPa": 81.5}, "ground_state": {"method": "r²SCAN", "program": "dft", "energy_above_hull_meV_per_atom": 0, "band_gap_eV": 3.4, "magnetic_order": "none"}, "notes_on_the_results": {"notes": ["With 2% less and more volume (steps of 0.02 in ln V), and the shape and atoms relaxed, the pressure changes by +1.36 and −1.90 GPa, which is a bulk modulus of 81.5 GPa. Each 1% of volume changes a by 0.03% and c by 0.93%.", "The r²SCAN gap changes by +59 meV when squeezed and by −39 meV when stretched. Those make no single slope. The squeezed side alone gives a dE/d ln V of −2.97 eV and the stretched side −1.94, and neither counts as a result.", "The least direct gap changes by +50 meV when squeezed and by −38 meV when stretched. Those make no single slope. The squeezed side alone gives a dE/d ln V of −2.48 eV and the stretched side −1.92, and neither counts as a result."]}, "run_times": {"this_property": ["r²SCAN relaxation in a fixed cell, 7 runs (34 atoms, 98 k-points): from 35 s (5 steps) to 53 s (7 steps) on 16 vCPUs (AMD EPYC), summing to 5.1 min.", "r²SCAN single point with band energies, 3 runs (34 atoms, bands at 30 k-points): from 17 s (3×3×3 k-mesh) to 17 s (25 k-points) on 16 vCPUs (AMD EPYC), summing to 51 s.", "Together these used 96 vCPU-minutes."]}}